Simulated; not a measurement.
{"formula": "Ag", "space_group": "Fm-3m", "property": "relaxed structure and ground state", "method": {"name": "vdW-DF-cx", "program": "VASP 6.6.1", "in_general": "The crystal is relaxed with density functional theory in VASP, a plane-wave PAW code, using vdW-DF-cx, a nonlocal van der Waals functional, with spin. DFT starts from a learned potential's guess (PET-MAD or PET-OMat) where that lies near the starting structure, and from the starting structure too where the guess goes far. A few collinear magnetic orders are tried wherever a moment survives, and the relaxation keeps the starting symmetry unless such an order lowers it. All this is at 0 K, for perfectly ordered crystals, without zero-point energy, spin–orbit coupling or a Hubbard U. VASP gives the energies, forces and stresses, and our own optimiser moves the atoms and the cell, with the stress corrected for the finite cutoff."}, "values": {"volume_Å3_per_atom": 16.79, "density_g_per_cm3": 10.67, "formation_energy_eV_per_atom": 0.0, "band_gap_eV": 0.0, "magnetic_order": "none"}, "structure": {"cell": {"a": 4.065}, "sites": [["Ag", "4a", 0, 0, 0]], "relaxed_in": "vdW-DF-cx", "starting_structure": "a measured one from the Crystallography Open Database", "before_relaxation": {"space_group": "Fm-3m", "cell": {"a": 4.086}, "sites": [["Ag", "4a", 0, 0, 0]]}}, "measured": ["Measured at 293 K: a = 4.086 Å (Suh et al., Journal of Materials Science, 1988; COD 9013045). The relaxed volume is 1.5% smaller."], "notes_on_the_results": {"notes": ["Relaxed Ag: space group Fm-3m, 1 atom in the primitive cell, 16.79 Å³ per atom, 10.67 g/cm³", "Neighbours: Ag has 12 Ag at 2.87 Å [cuboctahedron].", "Formation energy: 0.000 eV per atom, from fcc Ag (space group Fm-3m).", "Magnetism: no moments. No lower state came from starting with parallel spins.", "Band gap (vdW-DF-cx): none, so it is a metal. The density of states at the Fermi level, averaged over about 0.1 eV, is 0.26 per eV per atom."]}, "run_times": {"this_calculation": ["VASP, vdW-DF-cx single point, 3 runs (1 atom, light settings): from 11 s (13×13×13 k-mesh) to 16 s (13×13×13 k-mesh, spin-polarised) on 16 vCPUs, summing to 40 s.", "The learned potential PET-OMat, finite-difference Hessian to precondition DFT's relaxation, 2 runs (1 atom): 9 s each on 4 vCPUs (AMD EPYC).", "VASP, vdW-DF-cx relaxation, 2 runs (1 atom): 38 s (14×14×14 k-mesh, 4 steps) and 38 s (19×19×19 k-mesh, 3 steps) on 16 vCPUs (AMD EPYC).", "VASP, vdW-DF-cx single point with band energies (1 atom, 14×14×14 k-mesh, bands at 199 k-points): 17 s on 16 vCPUs (AMD EPYC).", "Together these used 37 vCPU-minutes."]}}